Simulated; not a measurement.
{"formula": "KAgBr4", "space_group": "C2/c", "property": "band gap", "method": {"name": "HSE06, without phonons or spin–orbit coupling, but for the values that name the coupling", "program": "dft", "known_error": "In our tests on 80 compounds of Cu or Ag, HSE06 missed the measured gap by 0.35 eV on average, and was usually too narrow."}, "notes": ["HSE06's band edges were sought on its k-mesh, at points where the ground state's bands lie at or near their edges, and where its own levels pointed to a narrower gap. So a place that symmetry doesn't fix is usually taken from those bands, and is only rough.", "Coordinates of k are in the reciprocal axes of the conventional cell."], "values": {"band_gap_eV": 1.39, "gap_type": "indirect, but nearly direct", "valence_top_at": "near k = (0.33, 0.4, 0.22)", "conduction_bottom_at": "zone-boundary point k = (1, 0, 0)", "least_direct_gap_eV": 1.4, "least_direct_gap_at": "zone-boundary point k = (1, 0, 0)", "band_gap_with_spin_orbit_eV": 1.35}, "structure": {"cell": {"a": 13.133, "b": 5.808, "c": 9.894, "beta": 102.32}, "sites": [["K", "4e", 0, 0.2604, 0.25], ["Ag", "4c", 0.25, 0.25, 0], ["Br", "8f", 0.059, 0.2437, 0.9322], ["Br", "8f", 0.2395, 0.4211, 0.6588]], "relaxed_in": "r²SCAN+rVV10", "starting_structure": "a calculated one, made by putting other elements into a structure from the Materials Project or the Crystallography Open Database and relaxing it with the learned potential PET-OMat"}, "ground_state": {"method": "r²SCAN+rVV10", "program": "dft", "energy_above_hull_meV_per_atom": 53, "band_gap_eV": 0.85, "magnetic_order": "none"}, "notes_on_the_results": {"notes": ["The gap with spin–orbit coupling is HSE06's, less the 0.04 eV that the coupling takes from the gap in r²SCAN on this structure.", "The remaining notes are on the crystal's structure and ground state.", "Another structure of this formula, one built by analogy with a form of KAuBr₄, in space group P2_1/c, lies 7 meV per atom below the crystal."]}, "run_times": {"this_property": ["HSE06 single point with band energies (12 atoms, 50 k-points, bands at 10 k-points): 34 s on 16 vCPUs (Intel Xeon).", "r²SCAN single point, 2 runs (12 atoms): 15 s (30 k-points) and 27 s (108 k-points) on 4 vCPUs (Intel Xeon).", "r²SCAN single point with band energies, 2 runs (12 atoms, 72 k-points): 9 s (bands at 118 k-points) and 10 s (bands at 28 k-points) on 16 vCPUs (Intel Xeon).", "r²SCAN+SOC single point with band energies (12 atoms, 50 k-points, with a search for the band edges over many further k-points): 18 s on 16 vCPUs (Intel Xeon).", "Together these used 22 vCPU-minutes.", "Of these, the runs added for a study of the band edges with spin–orbit coupling (methods run: r²SCAN, r²SCAN+SOC) used 13 vCPU-minutes.", "A calculation may also rest on runs that weren't added for it."]}}